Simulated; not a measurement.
{"formula": "Ba2Sn2Bi", "space_group": "Cmmm", "property": "plasma frequency and Fermi velocity", "method": {"name": "r²SCAN+rVV10", "program": "The DFT code and BoltzTraP2 26.3.1", "known_error": "In our tests on 28 metals, its plasma frequencies missed the measured ones by 13% in the median and were mostly too high, most of all in the magnets Fe and FeSn, at 1.7 and 2.6 times the measured."}, "notes": ["BoltzTraP2 interpolated the bands from 1368 irreducible k-points. The sums over the Fermi surface are at 300 K, without spin–orbit coupling. The plasma frequency is Drude's, unscreened. All electrons are taken to have one mean free path λ, which isn't calculated. Correlations that make electrons heavier are left out."], "values": {"plasma_frequency_eV": 3.03, "rms_fermi_velocity_1e5_m_per_s": 6.33, "resistivity_times_mean_free_path_1e-16_ohm_m2": 37.3, "lowest_plasma_frequency_eV": 2.46, "highest_plasma_frequency_eV": 3.32, "resistivity_times_mean_free_path_along_best_axis_1e-16_ohm_m2": 30.9, "resistivity_times_mean_free_path_along_worst_axis_1e-16_ohm_m2": 49.7}, "structure": {"cell": {"a": 4.706, "b": 15.969, "c": 4.815}, "sites": [["Ba", "4i", 0, 0.1181, 0], ["Sn", "4j", 0, 0.3017, 0.5], ["Bi", "2c", 0.5, 0, 0.5]], "relaxed_in": "r²SCAN+rVV10", "starting_structure": "a calculated one from the Alexandria database"}, "ground_state": {"method": "r²SCAN+rVV10", "program": "dft", "energy_above_hull_meV_per_atom": 36, "magnetic_order": "none"}, "notes_on_the_results": {"notes": ["The plasma frequency is 3.32 eV along b, 3.23 along c and 2.46 along a, with a root mean square of 3.03. On their own k-mesh, these sums have 0.32 states per eV and atom at the Fermi level.", "The resistivity times λ is 30.9 × 10⁻¹⁶ Ω m² along c, 35.7 along b and 49.7 along a, with a harmonic mean of 37.3."]}, "run_times": {"this_property": ["r²SCAN+rVV10 single point with band energies (5 atoms, 280 k-points, bands at 84 k-points): 18 s on 4 vCPUs (AMD EPYC).", "r²SCAN+rVV10 single point with band energies, 6 runs (5 atoms, 280 k-points): from 7 s (bands at 528 k-points) to 20 s (bands at 1,368 k-points) on 16 vCPUs (AMD EPYC), summing to 67 s.", "BoltzTraP2, band interpolation and Boltzmann transport, 4 runs (5 atoms): from 5 s (3 bands, 84 irreducible k-points) to 12 s (4 bands, 1,368 irreducible k-points) on 4 vCPUs (AMD EPYC), summing to 29 s.", "Together these used 21 vCPU-minutes."]}}